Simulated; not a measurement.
{"formula": "CsNaTcCl6", "space_group": "P-31c", "property": "magnetic ground state among collinear orders", "method": {"name": "r²SCAN+rVV10", "program": "dft", "known_error": "On insulators without a U in our tests, it told rightly whether a magnet has a net moment or is an antiferromagnet in 124 of 135, missed measured ordered moments by 0.4 μB on average, and gave an order to 9 of 22 that really have none. Its competing phases and elements may have used any of our builds. Put on one zero, their energies agreed within 0.13 meV per atom in nine of ten, but about one magnetic run in fifty ended in another state."}, "notes": ["The moments are spins alone, and a site's is that within a sphere whose radius is about 0.4 of its atom's shortest bond. That holds only a third to three quarters of a 4d or 5d ion's spin.", "Without a U, the gap in r²SCAN+rVV10 of a compound with moments on an open d shell can be several times too narrow.", "The nearest spins form triangles, whose three spins can't all be opposed. So a non-collinear order, which this search leaves out, may be lower."], "caution": "Some of these results are doubtful; see the notes after them.", "structure": {"cell": {"a": 6.734, "c": 14.97}, "sites": [["Cs", "2b", 0, 0, 0], ["Na", "2c", "1/3", "2/3", 0.25], ["Tc", "2d", "2/3", "1/3", 0.25], ["Cl", "12i", 0.0429, 0.3864, 0.658]], "relaxed_in": "r²SCAN+rVV10", "starting_structure": "a calculated one from the Alexandria database"}, "values": {"magnetic_order": "antiferromagnetic", "kind_of_order_is_decided_in_this_method": true, "net_moment_μB_per_formula_unit": 0.0, "site_moments_μB": {"Tc": [2.07, -2.07], "Cl": [0.04, -0.04]}, "list_of_orders": [{"order": "the ground state's order (spins opposed in 2/3 of the Tc–Tc pairs at 6.73 Å and 1/3 at 8.43 Å)", "energy_meV_per_magnetic_atom": -2.1}, {"order": "spins opposed in 2/3 of the Tc–Tc pairs at 6.73 Å and half at 8.43 Å", "energy_meV_per_magnetic_atom": -2.1}, {"order": "spins opposed in 2/3 of the Tc–Tc pairs at 6.73 Å and 2/3 at 8.43 Å", "energy_meV_per_magnetic_atom": -2.1}, {"order": "spins opposed in none of the Tc–Tc pairs at 6.73 Å and all at 8.43 Å", "energy_meV_per_magnetic_atom": -0.2}, {"order": "parallel spins", "energy_meV_per_magnetic_atom": 0}]}, "ground_state": {"method": "r²SCAN+rVV10", "program": "dft", "energy_above_hull_meV_per_atom": 74}, "notes_on_the_results": {"notes": ["By their coarse meshes of k-points, the list's energies can be several meV off.", "Spins are opposed in 2/3 of the Tc–Tc pairs at 6.73 Å and in 1/3 at 8.43 Å. The spins form (100) layers 1.9 to 3.9 Å apart, two up and two down. With its spins parallel, the net moment is 3.00 μB per formula unit, which counts the spin outside the spheres too.", "This is the lowest state found from seven collinear starts. The list's distances and energies, per Tc, are from rougher runs with fewer k-points, on the structure relaxed from parallel spins. With the full k-points, and relaxed only where that promised a gain, this state lies 2.1 meV per Tc below parallel spins. Relaxing this order promised next to no gain, so its structure is the one to which the parallel start relaxed. The list leaves out further states, from −0.1 up."]}}